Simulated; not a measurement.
{"formula": "AgGe2SiP4", "space_group": "Fmm2", "property": "relaxed structure and formation energy", "method": {"name": "r²SCAN", "program": "dft", "known_error": "On compounds other than oxides and halides in our tests, it missed measured formation enthalpies by 0.06 eV per atom and volumes by 1.6% on average. Its competing phases and elements may have used any of our builds. Put on one zero, their energies agreed within 0.13 meV per atom in nine of ten, but about one magnetic run in fifty ended in another state."}, "notes": ["A learned potential took the relaxation's first steps, and DFT finished it. No distortion of lower symmetry was looked for, except any that an order of spins or orbitals brings, so the crystal may be unstable against one.", "The hull is built from a list of measured and predicted phases of these elements, in the same method. Most of those were relaxed by a learned potential and then loosely by DFT, which in a few left the potential's cell as it was.", "In our tests the cohesive energies of 22 transition metals missed by 0.4 eV per atom on average, and a compound carries its elements' errors in proportion.", "The states at the Fermi level are averaged over about 0.1 eV.", "A label such as P1 counts that element's sites, in the structure's order.", "Our list of phases has no other structure of this formula, so none was compared."], "structure": {"cell": {"a": 7.684, "b": 8.31, "c": 10.187}, "sites": [["Ag", "4a", 0, 0, 0], ["Ge", "8b", 0.25, 0.25, 0.2489], ["Si", "4a", 0, 0, 0.5066], ["P", "8c", 0, 0.2334, 0.3888], ["P", "8d", 0.2368, 0, 0.636]], "relaxed_in": "r²SCAN", "before_relaxation": {"source": "a calculated one from the Alexandria database", "space_group": "Fmm2", "cell": {"a": 7.769, "b": 8.369, "c": 10.286}, "sites": [["Ag", "4a", 0, 0, 0], ["Ge", "8b", 0.25, 0.25, 0.2483], ["Si", "4a", 0, 0, 0.5053], ["P", "8c", 0, 0.2334, 0.3883], ["P", "8d", 0.2361, 0, 0.6338]]}}, "values": {"formation_energy_eV_per_atom": -0.018, "energy_above_hull_meV_per_atom": 72, "cohesive_energy_eV_per_atom": 3.62, "band_gap_eV": 0.0, "states_at_fermi_level_per_eV_per_atom": 0.17, "unenhanced_sommerfeld_coefficient_mJ_per_K2_per_mol_of_atoms": 0.39, "density_g_per_cm3": 4.14, "volume_Å3_per_atom": 20.33, "magnetic_order": "none", "dimensions_of_bonding": 3, "is_polar": true, "nearest_neighbours_Å": {"Si–P": 2.25, "Ge–P": 2.38, "Ag–P": 2.45}, "neighbours": {"Ag": "4 P (2 at 2.45 and 2 at 2.49 Å) [AgP₄ tetrahedron, angles 105 to 126°]", "Ge": "4 P (2 at 2.38 and 2 at 2.40 Å) [GeP₄ tetrahedron, angles 106 to 122°]", "Si": "4 P (2 at 2.25 and 2 at 2.28 Å) [SiP₄ tetrahedron, angles 108 to 117°]", "P1": "1 Si at 2.28 Å, 2 Ge at 2.40 Å and 1 Ag at 2.49 Å", "P2": "1 Si at 2.25 Å, 2 Ge at 2.38 Å and 1 Ag at 2.45 Å"}, "shortest_distances_of_other_pairs_Å": {"Ge–Si": 3.76, "Ag–Ge": 3.8, "Ge–Ge": 3.84, "Ag–Si": 3.84}, "lowest_mixture_of_other_formulas": [{"formula": "Ag3Ge5P6", "space_group": "I-43m", "share_of_atoms": 0.583, "formation_energy_eV_per_atom": -0.053, "structure_is_from": "the Materials Project"}, {"formula": "SiP2", "space_group": "Pbam", "share_of_atoms": 0.375, "formation_energy_eV_per_atom": -0.158, "structure_is_from": "the Materials Project"}, {"formula": "Ge", "share_of_atoms": 0.042}], "energy_above_that_mixture_meV_per_atom": 72}, "notes_on_the_results": {"notes": ["Through its 4 P, Ag shares corners with 8 Ge and 4 Si. Through its 4 P, Ge shares corners with 4 Ag, 4 Ge (Ge–P–Ge 107 to 122°) and 4 Si. Through its 4 P, Si shares corners with 4 Ag and 8 Ge.", "The formation energy is relative to fcc Ag, diamond Ge, diamond Si and black P (measured enthalpies usually start from red P or else from white P, which lies higher).", "No moments survive from a start with parallel spins."]}, "run_times": {"relaxation_and_ground_state": ["The learned potential PET-MAD, first guess at the structure, which DFT may not use (8 atoms): 13 s on 4 vCPUs (AMD EPYC).", "r²SCAN single point, 4 runs (8 atoms): from 9 s (200 k-points, light settings) to 23 s (600 k-points) on 4 vCPUs (AMD EPYC), summing to 62 s.", "r²SCAN relaxation (8 atoms, 245 k-points, 6 steps): 13 s on 16 vCPUs (AMD EPYC).", "r²SCAN single point with band energies (8 atoms, 288 k-points, bands at 254 k-points): 12 s on 16 vCPUs (AMD EPYC).", "Together these used 12 vCPU-minutes."]}}